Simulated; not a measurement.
{"formula": "SrMgPdGe2", "space_group": "I-4m2", "property": "orbital make-up of the electronic states", "method": {"name": "r²SCAN, with Löwdin's projections of the states", "program": "our DFT code", "known_error": "In our tests on 61 crystals, our DFT code and VASP agreed within 0.05 eV on a centre and 1 point on a share nine times in ten, but another choice of orbitals often changes a share by 10 to 60% of itself, and typically moves a centre by 0.1 eV, or by 0.3 for an early metal's d and 0.7 for a metal's p."}, "notes": ["Our DFT code projects the states on free atoms' orbitals, made orthogonal by Löwdin's method, and our own script averages over energy, so counts and shares are approximate.", "A shell's centre is the mean energy of the middle 80% of its filled states, over all its element's atoms, and its marks are the means around their 10% and 90% points. Its count includes its share of the bonds, so a formally empty shell has one too.", "Energies are from the Fermi level, and states are counted down to −12 eV, or −17 for Ge 4s and Ge 4p. A shell may have gaps between its marks, so its centre is a mean and needn't be a level. Weight in a distant band can pull a mark far out, and the centre too.", "Densities of states are of both spins, and are converged to about 5%, except beside narrow peaks and in dips. Those at the Fermi level are averaged over about 0.1 eV, so beside a steep edge they take in its tail.", "The rest of the states lies in shells that aren't named, such as most elements' outer s, or in no orbital, as between the atoms. Most metals' empty p shells aren't projected on, so their neighbours' counts and shares take in part of that weight.", "The empty d shell of Sr is projected on for the shares, and not for the counts.", "The d shell of Sr is wide enough to take in part of the neighbours' states, so its weight at the Fermi level can be too high."], "structure": {"cell": {"a": 4.317, "c": 11.159}, "sites": [["Sr", "2a", 0, 0, 0], ["Mg", "2c", 0, 0.5, 0.25], ["Pd", "2d", 0, 0.5, 0.75], ["Ge", "4e", 0, 0, 0.3876]], "relaxed_in": "r²SCAN", "starting_structure": "a calculated one from the Alexandria database"}, "values": {"filled_shells": {"Pd 4d": {"electrons_per_atom": 9.4, "centre_eV": -2.92, "lower_mark_eV": -4.0, "upper_mark_eV": -1.4}, "Ge 4s": {"electrons_per_atom": 1.6, "centre_eV": -8.5, "lower_mark_eV": -10.0, "upper_mark_eV": -3.7}, "Ge 4p": {"electrons_per_atom": 3.5, "centre_eV": -2.39, "lower_mark_eV": -5.1, "upper_mark_eV": -0.5}}, "states_at_the_fermi_level_per_eV_per_atom": 0.3, "mean_states_per_eV_per_atom_in_ranges_from_the_fermi_level": {"−1.5 to 0 eV": 0.58, "−0.3 to 0 eV": 0.39, "0 to 0.3 eV": 0.25, "0 to 1.5 eV": 0.22}, "shares_at_the_fermi_level_percent": {"Ge 4p": 53, "Pd 4d": 18, "Sr 4d": 17, "Ge 4s": 4, "the rest": 8}, "states_at_the_fermi_level_per_eV_per_atom_of_its_element": {"Sr 4d": 0.26, "Pd 4d": 0.27, "Ge 4s": 0.031, "Ge 4p": 0.4}}, "ground_state": {"method": "r²SCAN", "program": "our DFT code", "energy_above_hull_meV_per_atom": 14, "magnetic_order": "none"}, "notes_on_the_results": {"notes": ["Within 1.5 eV of the Fermi level the density of states, per eV and atom and averaged over about 0.1 eV, is highest (0.71) at −0.75 eV. Within 1.5 eV of the Fermi level it is lowest (0.17) at +1.40 eV."]}, "run_times": {"this_property": ["Our DFT code, r²SCAN single point with density of states, 2 runs (5 atoms, 9×9×9 k-mesh, 16×16×16 k-mesh for the density of states): 44 to 48 s each on 4 vCPUs (AMD EPYC).", "Of these, the runs added for the analysis of the shells (methods run: r²SCAN) used 3.2 vCPU-minutes.", "Of these, the runs added for the analysis of the Fermi level (methods run: r²SCAN) used 2.9 vCPU-minutes.", "A calculation may also rest on runs that weren't added for it."]}}